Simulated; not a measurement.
{"formula": "Sr3ZnON2", "space_group": "P4/mmm", "property": "spin–orbit splittings at the band edges", "method": {"name": "r²SCAN with spin–orbit coupling", "program": "dft", "known_error": "In our tests on 11 semiconductors with no atom heavier than tellurium, r²SCAN's split-off energies were typically 5% under the measured ones (in Carrier and Wei, arXiv:cond-mat/0403409), while its gaps are usually too narrow, and its spin splittings have had only one test against measurement (Sakano et al., arXiv:1205.3005)."}, "notes": ["The bands, and so the gap, were made self-consistent with spin–orbit coupling, with no atom moved.", "The crystal has an inversion, which with time reversal keeps every level twofold, so no band's spins are split.", "The remaining notes are on the crystal's structure and ground state.", "The gap in r²SCAN is typically 20 to 30% too narrow, by our tests."], "structure": {"cell": {"a": 3.802, "c": 8.908}, "sites": [["Sr", "1a", 0, 0, 0], ["Sr", "2h", 0.5, 0.5, 0.2751], ["Zn", "1b", 0, 0, 0.5], ["O", "1c", 0.5, 0.5, 0], ["N", "2g", 0, 0, 0.2952]], "relaxed_in": "r²SCAN", "starting_structure": "a calculated one, made by putting other elements into a structure from the Materials Project or the Crystallography Open Database and relaxing it with the learned potential PET-OMat"}, "values": {"r²SCAN_gap_without_the_coupling_eV": 1.25, "r²SCAN_gap_with_the_coupling_eV": 1.22, "valence_top_at": "Z", "conduction_bottom_at": "A", "valence_spin_splitting_meV": 0, "valence_spin_splitting_coefficient_α_eV_Å": 0, "conduction_spin_splitting_meV": 0, "conduction_spin_splitting_coefficient_α_eV_Å": 0}, "ground_state": {"method": "r²SCAN", "program": "dft", "energy_above_hull_meV_per_atom": 10, "magnetic_order": "none"}, "notes_on_the_results": {"notes": ["Without the coupling, neither edge is a threefold level that lies clear of the other bands, so no split-off energy is given."]}, "run_times": {"this_property": ["r²SCAN+SOC single point with band energies (7 atoms, 72 k-points, with a search for the band edges over many further k-points): 10 s on 16 vCPUs (AMD EPYC)."]}}